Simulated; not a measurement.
{"formula": "BiCu3O2(SeO3)2Cl", "space_group": "Pmmn", "property": "magnetic ground state among collinear orders", "method": {"name": "r²SCAN+rVV10", "program": "dft", "known_error": "On insulators without a U in our tests, it told rightly whether a magnet has a net moment or is an antiferromagnet in 124 of 135, missed measured ordered moments by 0.4 μB on average, and gave an order to 9 of 22 that really have none. Its competing phases and elements may have used any of our builds. Put on one zero, their energies agreed within 0.13 meV per atom in nine of ten, but about one magnetic run in fifty ended in another state."}, "notes": ["The moments are spins alone, and a site's is that within a sphere whose radius is about 0.4 of its atom's shortest bond.", "A label such as Cu1 counts that element's sites, in the structure's order.", "The values with spin–orbit coupling rest on a further run, with no atom moved and the spins started along c. All the others leave it out.", "Without a U, the gap in r²SCAN+rVV10 of a compound with moments on an open d shell can be several times too narrow."], "caution": "Some of these results are doubtful; see the notes after them.", "values": {"magnetic_order": "ferromagnetic", "kind_of_order_is_decided_in_this_method": false, "net_moment_μB_per_formula_unit": 3.0, "magnetisation_T": 0.16, "site_moments_μB": {"Cu1": 0.67, "Cu2": 0.68, "O1": 0.24, "O2": 0.05, "O3": 0.06}, "with_spin_orbit": {"sizes_of_spin_moments_μB": {"Cu": 0.67, "O": {"from": 0.06, "to": 0.24}}, "net_spin_moment_μB_per_formula_unit": 2.99}, "without_it_on_the_same_k_points": {"sizes_of_spin_moments_μB": {"Cu": 0.67, "O": {"from": 0.05, "to": 0.24}}, "net_spin_moment_μB_per_formula_unit": 3.0}, "list_of_orders": [{"order": "spins opposed in none of the Cu2–Cu2 pairs at 3.15 Å, none of the Cu1–Cu2 pairs at 3.24 Å, all at 6.38 Å and none of the Cu1–Cu1 pairs at 6.48 Å", "energy_meV_per_magnetic_atom": -0.1}, {"order": "parallel spins", "energy_meV_per_magnetic_atom": 0}, {"order": "spins opposed in none of the Cu2–Cu2 pairs at 3.15 Å, half of the Cu1–Cu2 pairs at 3.24 Å, half at 6.38 Å and none of the Cu1–Cu1 pairs at 6.48 Å", "energy_meV_per_magnetic_atom": 3.0}, {"order": "spins opposed in all of the Cu2–Cu2 pairs at 3.15 Å, half of the Cu1–Cu2 pairs at 3.24 Å, half at 6.38 Å and all of the Cu1–Cu1 pairs at 6.48 Å", "energy_meV_per_magnetic_atom": 12.0}]}, "structure": {"origin_choice": 2, "cell": {"a": 6.296, "b": 9.625, "c": 7.19}, "sites": [["Bi", "2a", 0.25, 0.25, 0.2478], ["Cu", "2a", 0.25, 0.25, 0.7928], ["Cu", "4c", 0, 0, 0], ["Se", "4e", 0.25, 0.5565, 0.6053], ["Cl", "2b", 0.25, 0.75, 0.1437], ["O", "4e", 0.25, 0.1134, 0.9901], ["O", "4e", 0.25, 0.1184, 0.5863], ["O", "8g", 0.0391, 0.5823, 0.7521]], "relaxed_in": "r²SCAN+rVV10", "starting_structure": "a measured one from the Crystallography Open Database"}, "ground_state": {"method": "r²SCAN+rVV10", "program": "dft", "energy_above_hull_meV_per_atom": 0}, "notes_on_the_results": {"notes": ["By their coarse meshes of k-points, the list's energies can be several meV off.", "The magnetic order is undecided, since the lowest states are too close to rank with confidence. One of them has opposed spins and no net moment, and the values are for another.", "No state is clearly lower than this one, of those found from 19 collinear starts. The list's distances and energies, per Cu, are from rougher runs with fewer k-points, on the structure relaxed from parallel spins. With the full k-points, and relaxed only where that promised a gain, the best other state lies 0.1 meV per Cu lower. That is so slight that parallel spins are shown by convention. The gap depends on the order: in r²SCAN+rVV10 and on the same k-points, another state, with opposed spins and no net moment, has a gap that is 0.07 eV wider. The list leaves out further states, from +3.0 up."]}}